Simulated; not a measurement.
{"formula": "KAgAu2F8", "space_group": "I-4", "property": "relaxed structure and formation energy", "method": {"name": "r²SCAN", "program": "our DFT code", "known_error": "On oxides and halides in our tests, it missed measured formation enthalpies by 0.07 eV per atom and volumes by 1% on average. Its competing phases and elements may have used any of our builds. Put on one zero, their energies agreed within 0.13 meV per atom in nine of ten, but about one magnetic run in fifty ended in another state."}, "notes": ["A learned potential took the relaxation's first steps, and DFT finished it. No distortion of lower symmetry was looked for, except any that an order of spins or orbitals brings, so the crystal may be unstable against one.", "The values with spin–orbit coupling rest on a further run, with no atom moved. All the others leave it out. In our tests on six compounds, our DFT code and VASP differed by 0.01 eV per atom on average in the coupling's effect on the formation energy.", "The hull is built from a list of measured and predicted phases of these elements, in the same method. Most of those were relaxed by a learned potential and then loosely by DFT, which in a few left the potential's cell as it was.", "In our tests the cohesive energies of 22 transition metals missed by 0.4 eV per atom on average, and a compound carries its elements' errors in proportion.", "A label such as Au1 counts that element's sites, in the structure's order.", "The formation energy is relative to bcc K, fcc Ag, fcc Au and F₂ molecules.", "Our list of phases has no other structure of this formula, so none was compared.", "r²SCAN puts Cu's and Ag's filled d levels too high, so such a compound's gap is typically 1 to 2 eV too narrow, and can close."], "values": {"formation_energy_eV_per_atom": -1.581, "energy_above_hull_meV_per_atom": 47, "cohesive_energy_eV_per_atom": 3.05, "band_gap_eV": 1.76, "gap_is_direct": false, "least_direct_gap_eV": 1.84, "density_g_per_cm3": 6.36, "volume_Å3_per_atom": 15.09, "magnetic_order": "none", "formation_energy_with_spin_orbit_eV_per_atom": -1.599, "band_gap_with_spin_orbit_eV": 1.75, "least_direct_gap_with_spin_orbit_eV": 1.82, "dimensions_of_bonding": 3, "is_polar": false, "nearest_neighbours_Å": {"Au–F": 1.93, "Ag–F": 2.41, "K–F": 2.65}, "neighbours": {"K": "8 F (4 at 2.65 and 4 at 2.93 Å)", "Ag": "8 F (4 at 2.41 and 4 at 2.79 Å)", "Au1": "4 F at 1.93 Å [AuF₄ square]", "Au2": "4 F at 1.96 Å [AuF₄ square]", "F1": "1 Au at 1.93 Å, 1 K at 2.65 Å and 1 Ag at 2.79 Å", "F2": "1 Au at 1.96 Å, 1 Ag at 2.41 Å (Au–F–Ag 149°) and 1 K at 2.93 Å"}, "shortest_distances_of_other_pairs_Å": {"K–Ag": 3.92, "K–Au": 3.92, "Ag–Au": 3.92, "Au–Au": 3.92}, "lowest_mixture_of_other_formulas": [{"formula": "AgAuF4", "space_group": "I4/mcm", "share_of_atoms": 0.5, "formation_energy_eV_per_atom": -1.29, "structure_is_from": "the Materials Project"}, {"formula": "KAuF4", "space_group": "I4/mcm", "share_of_atoms": 0.5, "formation_energy_eV_per_atom": -1.965, "structure_is_from": "the Materials Project"}], "energy_above_that_mixture_meV_per_atom": 47}, "structure": {"cell": {"a": 5.945, "c": 10.243}, "sites": [["K", "2a", 0, 0, 0], ["Ag", "2c", 0, 0.5, 0.25], ["Au", "2b", 0, 0, 0.5], ["Au", "2d", 0, 0.5, 0.75], ["F", "8g", 0.0972, 0.3094, 0.4927], ["F", "8g", 0.1529, 0.7915, 0.756]], "relaxed_in": "r²SCAN", "before_relaxation": {"source": "a calculated one from the Alexandria database", "space_group": "I-4", "cell": {"a": 6.011, "c": 10.844}, "sites": [["K", "2a", 0, 0, 0], ["Ag", "2c", 0, 0.5, 0.25], ["Au", "2b", 0, 0, 0.5], ["Au", "2d", 0, 0.5, 0.75], ["F", "8g", 0.1031, 0.3102, 0.4936], ["F", "8g", 0.162, 0.7904, 0.7561]]}}, "notes_on_the_results": {"notes": ["Through its 8 F, Ag shares corners with 8 Au. Through its 4 F, each Au shares corners with 4 Ag. That count leaves out K.", "No moments survive from a start with parallel spins.", "The band gap is indirect, from the zone-boundary point k = (0.5, 0, 0.5) to the zone-boundary point k = (0.5, 0.5, 0.5). The least direct gap lies at the zone-boundary point k = (0.5, 0.5, 0). Here k is in the reciprocal axes of the conventional cell."]}, "run_times": {"relaxation_and_ground_state": ["The learned potential PET-MAD, first guess at the structure, which DFT may not use (12 atoms): 8 s on 4 vCPUs (AMD EPYC).", "Our DFT code, r²SCAN single point, 3 runs (12 atoms): from 8 s (32 k-points) to 17 s (200 k-points) on 4 vCPUs (Intel Xeon), summing to 41 s.", "Our DFT code, r²SCAN relaxation (12 atoms, 4×4×4 k-mesh, 6 steps): 17 s on 4 vCPUs (Intel Xeon).", "Our DFT code, r²SCAN single point with band energies, 2 runs (12 atoms, 4×4×4 k-mesh): 21 s (bands at 40 k-points) and 31 s (bands at 64 k-points) on 4 vCPUs (Intel Xeon).", "Our DFT code, r²SCAN+SOC single point with band energies (12 atoms, 32 k-points, bands at 11 k-points): 7 s on 16 vCPUs (Intel Xeon).", "Together these used 9.7 vCPU-minutes."]}}